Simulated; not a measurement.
{"formula": "LaNiIrAs2", "space_group": "P4/nmm", "property": "relaxed structure and formation energy", "method": {"name": "r²SCAN", "program": "dft", "known_error": "On compounds other than oxides and halides in our tests, it missed measured formation enthalpies by 0.06 eV per atom and volumes by 1.6% on average. Its competing phases and elements may have used any of our builds. Put on one zero, their energies agreed within 0.13 meV per atom in nine of ten, but about one magnetic run in fifty ended in another state."}, "notes": ["A learned potential took the relaxation's first steps, and DFT finished it. No distortion of lower symmetry was looked for, except any that an order of spins or orbitals brings, so the crystal may be unstable against one.", "The values with spin–orbit coupling rest on a further run, with no atom moved. All the others leave it out.", "The hull is built from a list of measured and predicted phases of these elements, in the same method. Most of those were relaxed by a learned potential and then loosely by DFT, which in a few left the potential's cell as it was.", "In our tests the cohesive energies of 22 transition metals missed by 0.4 eV per atom on average, and a compound carries its elements' errors in proportion.", "The states at the Fermi level are averaged over about 0.1 eV.", "A label such as As1 counts that element's sites, in the structure's order.", "The formation energy is relative to double hcp La, ferromagnetic fcc Ni, fcc Ir and black As (not its usual form).", "Our list of phases has no other structure of this formula, so none was compared."], "structure": {"origin_choice": 2, "cell": {"a": 4.227, "c": 9.84}, "sites": [["La", "2c", 0.25, 0.25, 0.2568], ["Ni", "2c", 0.25, 0.25, 0.6137], ["Ir", "2a", 0.75, 0.25, 0], ["As", "2b", 0.75, 0.25, 0.5], ["As", "2c", 0.25, 0.25, 0.855]], "relaxed_in": "r²SCAN", "before_relaxation": {"source": "a guess, made by putting other elements into another crystal's structure, and relaxing or resizing it with learned potentials", "space_group": "P4/nmm", "origin_choice": 2, "cell": {"a": 4.227, "c": 9.832}, "sites": [["La", "2c", 0.25, 0.25, 0.2579], ["Ni", "2c", 0.25, 0.25, 0.6134], ["Ir", "2a", 0.75, 0.25, 0], ["As", "2b", 0.75, 0.25, 0.5], ["As", "2c", 0.25, 0.25, 0.8552]]}}, "values": {"formation_energy_eV_per_atom": -0.905, "energy_above_hull_meV_per_atom": 10, "cohesive_energy_eV_per_atom": 5.19, "band_gap_eV": 0.0, "states_at_fermi_level_per_eV_per_atom": 0.28, "unenhanced_sommerfeld_coefficient_mJ_per_K2_per_mol_of_atoms": 0.67, "density_g_per_cm3": 10.2, "volume_Å3_per_atom": 17.58, "magnetic_order": "none", "formation_energy_with_spin_orbit_eV_per_atom": -0.896, "band_gap_with_spin_orbit_eV": 0.0, "states_at_fermi_level_with_spin_orbit_per_eV_per_atom": 0.27, "dimensions_of_bonding": 3, "is_polar": false, "nearest_neighbours_Å": {"Ni–As": 2.37, "Ir–As": 2.55, "La–As": 3.18}, "neighbours": {"La": "8 As (4 at 3.18 and 4 at 3.19 Å), 4 Ni at 3.25 Å and 4 Ir at 3.29 Å [1 more As at 3.95 Å]", "Ni": "5 As (1 at 2.37 and 4 at 2.39 Å) and 4 La at 3.25 Å [distorted NiAs₅ square pyramid]", "Ir": "4 As at 2.55 Å, 4 Ir at 2.99 Å and 4 La at 3.29 Å [IrAs₄ tetrahedron]", "As1": "4 Ni at 2.39 Å and 4 La at 3.19 Å", "As2": "1 Ni at 2.37 Å, 4 Ir at 2.55 Å and 4 La at 3.18 Å"}, "shortest_distances_of_other_pairs_Å": {"Ni–Ni": 3.73}, "lowest_mixture_of_other_formulas": [{"formula": "LaNi5As3", "space_group": "Cmcm", "share_of_atoms": 0.36, "formation_energy_eV_per_atom": -0.63, "structure_is_by_analogy": true}, {"formula": "LaAs", "space_group": "Fm-3m", "share_of_atoms": 0.32, "formation_energy_eV_per_atom": -1.838, "structure_is_from": "the Materials Project"}, {"formula": "IrAs2", "space_group": "P2_1/c", "share_of_atoms": 0.18, "formation_energy_eV_per_atom": -0.555, "structure_is_from": "the Materials Project"}, {"formula": "Ir", "share_of_atoms": 0.14}], "energy_above_that_mixture_meV_per_atom": 10}, "notes_on_the_results": {"notes": ["Through its 8 As, La shares faces with 4 La and 5 Ni, edges with 4 La and 4 Ir, and corners with 4 La, 4 Ni and 8 Ir. Through its 5 As, Ni shares faces with 5 La, edges with 4 Ni, and corners with 4 La, 4 Ni (Ni–As–Ni 124°) and 4 Ir. Through its 4 As, Ir shares edges with 4 La and 4 Ir, and corners with 8 La, 4 Ni and 4 Ir (Ir–As–Ir 112°).", "The LaNi₅As₃ in the mixture lies 20 meV per atom below a measured form, which is in space group Pnma (COD 7222508).", "The relaxed crystal is itself among the listed phases, one built by analogy with a form of LaNiRhAs₂.", "No lower state came from starting with parallel spins.", "Its electrons could fill whole bands, but these overlap the next by at least 0.71 eV."]}, "run_times": {"relaxation_and_ground_state": ["The learned potential PET-OMat, first guess at the structure, which DFT may not use (10 atoms): 10 s on 4 vCPUs (AMD EPYC).", "r²SCAN single point, 5 runs (10 atoms): from 13 s (196 k-points, light settings) to 20 s (486 k-points) on 4 vCPUs (Intel Xeon), summing to 83 s.", "r²SCAN relaxation, 2 runs (10 atoms, 5 steps): 7 s (486 k-points) and 20 s (256 k-points) on 16 vCPUs.", "r²SCAN single point with band energies (10 atoms, 256 k-points, bands at 126 k-points): 5 s on 16 vCPUs (AMD EPYC).", "r²SCAN single point with density of states (10 atoms, 147 k-points, 1,176-point k-mesh for the density of states): 18 s on 4 vCPUs (Intel Xeon).", "r²SCAN+SOC single point with density of states (10 atoms, 147 k-points, 1,176-point k-mesh for the density of states): 27 s on 16 vCPUs (AMD EPYC).", "Together these used 23 vCPU-minutes."]}}